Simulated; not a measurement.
{"formula": "C16H13BF2O3", "space_group": "P-1", "property": "Bader charges", "method": {"name": "r²SCAN+rVV10, with Bader's analysis of the density", "program": "our DFT code", "known_error": "In our tests on over 100 crystals, our DFT code's and VASP's mean charges of an element differed by 0.01 e in the median, and by about 0.3 e at most, in perchlorates, where our DFT code's match a calculation with all the electrons."}, "notes": ["Sites are numbered by element in the order of the structure's list, and are given only where an element's atoms differ by 0.05 e or more.", "A Bader charge is not an oxidation state: in a salt it's usually smaller, and in an alloy it also counts how the atoms share the space.", "Our own script averages the atoms' charges, and gives any maximum of the density on a bond between two like atoms of a non-metal or metalloid to those atoms."], "caution": "The crystal's structure or ground state is in some doubt; see the notes after the results.", "structure": {"cell": {"a": 7.498, "b": 8.806, "c": 10.733, "alpha": 74.32, "beta": 80.76, "gamma": 70.6}, "sites": [["C", "2i", 0.0141, 0.2377, 0.3842], ["C", "2i", 0.0229, 0.5197, 0.1929], ["C", "2i", 0.0878, 0.465, 0.6932], ["C", "2i", 0.0945, 0.6062, 0.5945], ["C", "2i", 0.1241, 0.2205, 0.2698], ["C", "2i", 0.1281, 0.3624, 0.1726], ["C", "2i", 0.1973, 0.9846, 0.7869], ["C", "2i", 0.2124, 0.5958, 0.4744], ["C", "2i", 0.235, 0.8318, 0.8753], ["C", "2i", 0.2756, 0.9954, 0.6594], ["C", "2i", 0.3173, 0.2015, 0.0262], ["C", "2i", 0.3377, 0.4485, 0.4482], ["C", "2i", 0.3524, 0.6905, 0.8371], ["C", "2i", 0.3938, 0.8555, 0.6204], ["C", "2i", 0.4399, 0.4485, 0.3285], ["C", "2i", 0.4348, 0.7014, 0.7095], ["H", "2i", 0.0082, 0.1285, 0.4588], ["H", "2i", 0.0294, 0.6272, 0.1162], ["H", "2i", 0.1036, 0.0943, 0.8165], ["H", "2i", 0.171, 0.3425, 0.6811], ["H", "2i", 0.1757, 0.8234, 0.9749], ["H", "2i", 0.2039, 0.0983, 0.2557], ["H", "2i", 0.2136, 0.1362, 0.0342], ["H", "2i", 0.2425, 0.1136, 0.5895], ["H", "2i", 0.3545, 0.3347, 0.5212], ["H", "2i", 0.3811, 0.5714, 0.9056], ["H", "2i", 0.3779, 0.2283, 0.9267], ["H", "2i", 0.4289, 0.1257, 0.0908], ["H", "2i", 0.4499, 0.8662, 0.52], ["B", "2i", 0.3304, 0.7492, 0.2716], ["O", "2i", 0.1956, 0.7358, 0.3879], ["O", "2i", 0.2269, 0.3595, 0.0571], ["O", "2i", 0.4272, 0.5866, 0.2405], ["F", "2i", 0.232, 0.8539, 0.1674], ["F", "2i", 0.4659, 0.8123, 0.2955]], "relaxed_in": "r²SCAN+rVV10", "starting_structure": "a measured one from the Crystallography Open Database"}, "values": {"mean_charges_e": {"C": 0.13, "H": 0.07, "B": 2.48, "O": -1.28, "F": -0.86}, "charges_of_unlike_sites_e": {"C1": -0.02, "C2": 0.01, "C3": -0.02, "C4": 0.0, "C5": -0.01, "C6": 0.56, "C7": -0.03, "C8": 0.67, "C9": -0.03, "C10": -0.01, "C11": 0.42, "C12": 0.02, "C13": -0.02, "C14": -0.04, "C15": 0.67, "C16": -0.01, "H1": 0.08, "H2": 0.07, "H3": 0.07, "H4": 0.07, "H5": 0.07, "H6": 0.1, "H7": 0.05, "H8": 0.04, "H9": 0.09, "H10": 0.1, "H11": 0.08, "H12": 0.06, "H13": 0.07, "O1": -1.35, "O2": -1.15, "O3": -1.35}, "mean_basin_volumes_Å3": {"C": 10.2, "H": 6.2, "B": 1.1, "O": 14.6, "F": 15.8}}, "ground_state": {"method": "r²SCAN+rVV10", "program": "our DFT code", "energy_above_hull_meV_per_atom": 177, "magnetic_order": "none"}, "notes_on_the_results": {"notes": ["The remaining notes are on the crystal's structure and ground state.", "Its volume ends 10% smaller and its cell's a ends 7% shorter than in the measured structure from which it began. The calculation leaves out thermal and zero-point expansion.", "In our tests on crystals of molecules, so narrow a gap in r²SCAN+rVV10 was typically 25 to 40% narrower than HSE06's, which may itself be too narrow."]}, "run_times": {"this_property": ["Our DFT code, r²SCAN+rVV10 single point with Bader charges (70 atoms, 60 k-points): 41 s on 16 vCPUs (AMD EPYC)."]}}